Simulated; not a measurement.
{"formula": "SrMgSnSe4", "space_group": "Fdd2", "property": "the gap, split-off energies, and Rashba and valley splittings of an insulator", "method": {"name": "a study of the band edges with spin–orbit coupling, starting from the crystal as relaxed in r²SCAN+rVV10", "program": "dft", "settings": {"functional": "r2SCAN"}, "run_in": "r²SCAN with spin–orbit coupling", "as_run": ["The DFT code calculated the crystal again in r²SCAN with spin–orbit coupling, self-consistently and with no atom moved."], "in_general": "The DFT code finds the band edges self-consistently with spin–orbit coupling, on the ground state's structure. A Rashba or other linear coefficient is half the slope at which the spins' branches part, from where time reversal joins them. In r²SCAN, split-off energies lie typically 5% under the measurements in Carrier and Wei (arXiv:cond-mat/0403409). One giant Rashba splitting matches Sakano's photoemission (arXiv:1205.3005). The gaps are too narrow. The DFT code gives the levels and spins. Our own scripts take their differences and slopes, and take the crystal field out of a split-off energy by Hopfield's model."}, "notes": ["The DFT code calculated the crystal again in r²SCAN with spin–orbit coupling, self-consistently and with no atom moved."], "caution": "Some of these results are doubtful; see the notes after them.", "structure": {"cell": {"a": 21.787, "b": 21.918, "c": 13.425}, "sites": [["Sr", "8a", 0, 0, 0], ["Sr", "8a", 0, 0, 0.496], ["Sr", "16b", 0.0018, 0.2473, 0.9976], ["Mg", "16b", 0.0732, 0.3745, 0.283], ["Mg", "16b", 0.1126, 0.3764, 0.7501], ["Sn", "16b", 0.0693, 0.1252, 0.2067], ["Sn", "16b", 0.1151, 0.1246, 0.7473], ["Se", "16b", 0.0319, 0.1232, 0.8767], ["Se", "16b", 0.0328, 0.3758, 0.6137], ["Se", "16b", 0.037, 0.3743, 0.1026], ["Se", "16b", 0.0389, 0.1268, 0.3875], ["Se", "16b", 0.1231, 0.2147, 0.6286], ["Se", "16b", 0.1236, 0.0365, 0.6249], ["Se", "16b", 0.124, 0.0348, 0.1288], ["Se", "16b", 0.1241, 0.2146, 0.1257]], "relaxed_in": "r²SCAN+rVV10", "starting_structure": "a measured one from the Crystallography Open Database"}, "values": {"band_gap_with_spin–orbit_coupling_in_r²SCAN_in_eV": 2.34, "split-off_energy_of_the_valence_edge_in_r²SCAN_in_eV": null, "spin_splitting_at_the_valence_edge_in_r²SCAN_in_meV": 0, "linear_coefficient_of_the_valence_edge's_spin_splitting_in_r²SCAN_in_eV_Å": 0.07, "share_of_Rashba's_pattern_in_the_valence_edge's_spins_in_r²SCAN_in_%": 38, "share_of_the_valence_edge's_spins_on_one_axis_in_r²SCAN_in_%": 98, "overall_share_of_the_valence_edge's_spins_on_one_axis_in_r²SCAN_in_%": 98, "split-off_energy_of_the_conduction_edge_in_r²SCAN_in_eV": null, "spin_splitting_at_the_conduction_edge_in_r²SCAN_in_meV": 0, "linear_coefficient_of_the_conduction_edge's_spin_splitting_in_r²SCAN_in_eV_Å": 0.02, "share_of_Rashba's_pattern_in_the_conduction_edge's_spins_in_r²SCAN_in_%": 0, "share_of_the_conduction_edge's_spins_on_one_axis_in_r²SCAN_in_%": null, "overall_share_of_the_conduction_edge's_spins_on_one_axis_in_r²SCAN_in_%": null, "valley_splitting_of_the_valence_edge_in_r²SCAN_in_meV": 0}, "notes_on_the_results": {"notes": ["Band gap with the coupling: 2.34 eV, direct, at Γ, against 2.43 eV without it.", "Without the coupling, the valence edge at Γ has three levels within 111 meV. With it, the second pair of levels there lies 73 meV lower than the first, and the third 245 meV lower. The closest fit to one threefold level has a split-off energy of 192 meV. That doesn't count as a value, since without the coupling another level lies only 76 meV beyond them, and may be among those pairs.", "Without the coupling, the conduction edge isn't a threefold level that lies clear of the other bands, so it gets no split-off energy.", "Spins at the valence edge: the band's two branches lie within 1 meV of each other. Near Γ they part by 2αk, with a linear coefficient α of 0.07 eV Å along [0 1 0] and next to nothing across it. The spins keep mostly to one axis, along [1 0 0]. Their component along it makes up 98% of their squared length, with each direction of k weighted by its splitting squared. Rashba's pattern makes up 38% of the spins' squared length, with the same weights.", "Spins at the conduction edge: the band's two branches lie within 1 meV of each other. Near Γ they have no splitting that is linear in k, or one with a coefficient under 0.05 eV Å. The fit gives about 0.020, which is too small for this tool to resolve."]}, "run_times": {"this_calculation": ["r²SCAN single point, 2 runs (56 atoms): 22 s (2×2×2 k-mesh) and 68 s (3×3×3 k-mesh) on 16 vCPUs (Intel Xeon).", "r²SCAN single point with band energies, 2 runs (56 atoms, 2×2×2 k-mesh): 78 s (bands at 12 k-points) and 82 s (bands at 14 k-points) on 16 vCPUs (Intel Xeon).", "r²SCAN+SOC single point with band energies (56 atoms, 2×2×2 k-mesh, with a search for the band edges over many further k-points): 16 min on 16 vCPUs (AMD EPYC).", "Together these used 5.5 vCPU-hours."]}}